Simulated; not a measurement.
{"material": "amorphous Ta₂₀Te₈₀ oxide", "nominal_atomic_percent": {"O": 67.74, "Ta": 6.45, "Te": 25.81}, "how_its_cells_were_made": "The learned potential PET-MAD-S 1.6 cooled 6 melts of about 98 atoms (starting temperature 2600 to 3300 K) at 57 to 72 K/ps, with its pressure corrected to DFT's, to 45% of their starting temperature, and then to 300 K in a few ps. VASP, in r²SCAN+rVV10 without spin, then relaxed each glass's atoms and volume at 0 K. Springs kept the hot anions from pairing. So fast a quench leaves more disorder than a real glass has, and the composition may really crystallise or unmix.", "cell": "Number 1 of 6. One cell's values scatter about the glass's.", "atoms_in_the_cell": {"O": 67, "Ta": 6, "Te": 26}, "structure": {"method": "A learned potential's quench, last relaxed in r²SCAN+rVV10 by our DFT code.", "cubic_cell_side_angstrom": 11.566, "positions_angstrom": {"O": [[9.94, 1.59, 7.48], [5.57, 9.29, 3.62], [8.7, 10.71, 0.17], [3.97, 2.49, 11.06], [9.64, 4.25, 7.0], [1.71, 1.8, 2.77], [8.37, 0.54, 2.71], [4.1, 5.44, 9.04], [2.19, 1.63, 7.46], [10.72, 0.64, 1.67], [9.03, 2.61, 9.9], [1.46, 1.99, 0.23], [9.69, 7.54, 10.81], [3.74, 5.67, 4.82], [11.1, 3.37, 2.04], [3.85, 8.44, 6.07], [8.78, 2.76, 1.07], [5.54, 5.21, 6.82], [5.59, 1.95, 1.81], [3.71, 3.46, 2.17], [10.87, 1.69, 4.23], [6.52, 3.08, 11.13], [0.5, 11.54, 6.4], [3.21, 9.15, 1.54], [1.18, 6.29, 5.68], [10.64, 9.53, 0.83], [8.62, 6.82, 7.2], [5.77, 3.21, 4.31], [5.59, 1.07, 8.18], [6.25, 7.84, 8.29], [8.6, 2.92, 3.95], [9.7, 7.21, 1.75], [9.88, 5.92, 4.75], [0.32, 2.25, 9.29], [6.12, 0.79, 4.23], [7.54, 8.89, 10.56], [8.03, 0.63, 5.85], [11.01, 8.34, 3.95], [1.57, 5.29, 10.21], [10.06, 10.57, 5.16], [3.06, 4.02, 6.92], [7.54, 9.72, 6.99], [6.34, 4.84, 1.5], [3.68, 11.12, 5.27], [6.0, 0.03, 10.86], [11.12, 9.96, 9.7], [2.73, 0.41, 9.75], [2.43, 10.23, 7.73], [0.02, 7.19, 9.16], [6.5, 10.7, 1.75], [1.46, 4.28, 3.73], [7.17, 3.12, 6.71], [10.39, 4.79, 9.71], [8.45, 9.12, 2.56], [1.22, 10.7, 0.4], [5.05, 7.55, 10.69], [0.99, 11.04, 3.85], [7.27, 4.57, 9.03], [1.27, 7.7, 0.18], [7.18, 7.38, 0.91], [8.11, 0.12, 8.8], [7.57, 6.39, 3.47], [0.48, 3.98, 7.59], [11.04, 8.77, 7.1], [3.98, 5.23, 0.17], [8.46, 8.38, 5.0], [3.99, 11.5, 2.64]], "Ta": [[10.37, 3.11, 8.49], [4.95, 3.59, 0.72], [9.38, 7.45, 3.61], [9.8, 2.05, 2.61], [8.81, 8.6, 0.59], [7.26, 2.26, 5.03]], "Te": [[7.21, 7.95, 6.43], [11.4, 6.06, 10.74], [6.18, 6.55, 2.28], [9.18, 11.35, 7.05], [3.71, 5.81, 6.85], [6.3, 11.15, 8.98], [10.23, 8.59, 8.85], [1.26, 9.03, 1.45], [2.97, 0.87, 11.53], [3.32, 6.44, 10.43], [5.97, 3.69, 8.07], [8.26, 3.85, 11.1], [2.01, 6.05, 4.08], [6.76, 7.24, 10.0], [4.11, 10.1, 6.78], [1.99, 3.28, 8.5], [4.59, 1.81, 3.48], [1.26, 0.12, 8.26], [10.85, 11.27, 0.02], [7.39, 10.52, 3.49], [1.44, 3.42, 1.82], [3.75, 9.84, 3.44], [0.13, 9.68, 5.35], [10.32, 5.94, 6.58], [7.3, 0.48, 0.67], [1.08, 1.2, 4.59]]}}, "density": {"method": "The volume that VASP's r²SCAN+rVV10 gave after the learned potential's quench.", "known_error": "It was 4% from the measured density (root mean square) in 45 oxide glasses and dense films.", "g_per_cm3": 5.88}, "thermal_conductivity": {"method": "Calculated by the harmonic theory of Allen and Feldman, in r²SCAN+rVV10 without spin, by our plane-wave PAW DFT code. That relaxed the cell's atoms again at its volume, to 0.003 eV/Å, and found its force constants by perturbation theory, at 500 eV and Γ. They were interpolated to 4×4×4 wavevectors, with the long-ranged forces of the Born charges. A mode's diffusivity sums its couplings to the others by the heat flux, and we gave that sum's delta function a Gaussian's standard deviation of 0.95 meV, which is four spacings of the lower half of the modes. The modes have Bose–Einstein statistics, and the structure is frozen at every temperature. Anharmonicity, the long free paths of sound waves, any electrons' heat and a film's interfaces are left out.", "known_error": "It usually reads low, and it failed its check on films. For about 55 bulk oxide glasses at room temperature, it gave a median 0.8 of the measured value, and 0.65 to 1.1 for eight in ten. About a quarter of those were measured as diffusivities, which we multiplied by our own heat capacities. For 19 oxide and nitride films the median was 0.8 too, but that range was 0.5 to 1.6, and it predicted the changes between one laboratory's films no better than assuming none. In–Zn and In–Ga–Zn oxides read 0.45 to 0.75, and no oxide of Hf or Zr could be checked. Other temperatures are nearly unchecked, and the cold values can be much lower still, as Si₃N₄'s was at 100 K.", "cautions": ["Some of these results are doubtful; see the notes after them."], "at_300_k_w_per_m_k": 0.546, "along_x_y_and_z_at_300_k_w_per_m_k": [0.547, 0.49, 0.6], "by_temperature_w_per_m_k": {"100 K": 0.311, "150 K": 0.402, "200 K": 0.466, "250 K": 0.512, "300 K": 0.546, "400 K": 0.589, "500 K": 0.614, "600 K": 0.629}, "notes_on_the_results": {"cautions": ["In this cell, some interpolated modes away from Γ are imaginary, and are left out."]}}, "dielectric_response": {"method": "Perturbation theory in r²SCAN+rVV10 by our DFT code, on a shifted 2×2×2 mesh, with the ions' part from the harmonic modes at Γ. One soft mode can dominate that part in a cell.", "known_error": "These weren't themselves checked against measurements. In 356 oxide cells both constants were a median 2% above those of a method in VASP, whose static constant erred by about 25% against measured oxides. That one was 1.6 to 1.8 times too high for five of nine films with much La or Zr, and only 0.4 to 0.6 of the four highest measured constants, those of Nb₂O₅, SrTa₂O₆, LaLuO₃ and a bismuth borate.", "electronic_dielectric_constant": 4.56, "static_dielectric_constant": 24.2, "mean_born_charges_e": {"O": -2.31, "Ta": 6.58, "Te": 4.44}}, "run_times": ["r²SCAN+rVV10 relaxation, perturbation theory with a field and Allen–Feldman sums in our DFT code (99 atoms): 835 s on 16 vCPUs (AMD EPYC)."]}